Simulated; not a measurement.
{"step": "Cu(CH3C(O)CHC(CH2)O)(P(CH3)3)* → Cu(P(CH3)3)* + CH3C(O)CHC(CH2)O*", "face": "Cu(111)", "about": "Part of a network of reactions for the thermal atomic layer deposition of Cu on itself. The slab was cut from the crystal at rev-vdW-DF2's lattice (a = 3.608 Å), and is 6.2 Å thick, with its lowest 50% of atoms held. In rev-vdW-DF2's tests of this slab with Cl, CO and an adatom, a finer k-mesh than the energies' moved an energy of adsorption by up to 0.02 eV (1.4%), a wider cell (where the site was the same) by 0.03 eV (2.2%), and more held layers by 0.04 eV (3.0%), where the percentages are of those energies' mean size.", "method": "Plane-wave PAW DFT in our DFT code. rev-vdW-DF2 made the structures and vibrations, from starts that learned potentials proposed, and r²SCAN+rVV10, optB88-vdW and RPBE are single points on those structures. optB88-vdW is close kin to rev-vdW-DF2, so their agreement shows little, and RPBE has no dispersion, so it binds large fragments too weakly. A star marks what is adsorbed. Each fragment is alone in its cell on a clean face, where a film that grows is crowded and rough. Energies are electronic, with no zero-point energy unless they say so. The slab is Cu100, with its lowest 50 atoms held, in a cell of 1.41 nm² by 25 Å, with a dipole correction. Its k-mesh is 2×2 shifted for structures and 3×3 shifted for energies, which are extrapolated from a Gaussian smearing of 0.2 eV. Each energy had a search for lower electronic states. rev-vdW-DF2's also tested for a magnet, and the other methods have spin only where it found one. Wavenumbers are with the slab held still, so by the reduced mass the stretch of a bond to one of its atoms is too low, by up to about half where that atom is much the lighter. Reactants and products are each at their lowest found, and apart, from runs that aren't among those timed here. Atoms count as bonded within 1.22 times the sum of their covalent radii plus 0.1 Å, and hollows of different stacking aren't told apart.", "search": "The learned potential PET-MAD began 32 scans, and refined the lowest, which it also tried at 24 other places. Another learned potential climbed from 32 copies of the lowest tops. DFT tried 3 of the lowest paths, and a lower one may exist. Moves between sites and conformers are taken to be faster than the step. One calculator jumped between all these structures, which is the likely cause of any warning on its trajectory's energy.", "known_errors": ["Against 15 barriers of small molecules on Ru, Rh, Ir and NiAl, derived from measurements (three are those of functionals that match molecular beams, one of them RPBE), the mean absolute error was 0.41 eV (46% of the mean size) in rev-vdW-DF2, 0.50 (55%) in r²SCAN+rVV10, 0.35 (39%) in optB88-vdW and 0.16 (18%) in RPBE. On average rev-vdW-DF2 put the 7 from the gas 0.56 eV (77%) too low, the 5 splittings on the surface 0.29 eV (31%) too low and the 3 recombinations 0.28 eV (22%) too high. In rev-vdW-DF2, 29 differences between them of over 0.2 eV (0.87 on average) were 58% off, and 86% had the right sign. So rev-vdW-DF2 missed our pass mark (0.2 eV and 25%, with differences under 50% off and 85% right in sign). RPBE met it. Trends between faces are barely tested. No measured case had a halogen, a precursor or a large ligand, or was on Mo or a silicide.", "In all 26 whole reactions that were checked against tabulated enthalpies (of metal halides, carbonyls and RuO₄), all four methods put the way from the gaseous precursor to the film too far uphill, by a mean 1.6 to 1.9 eV a molecule (47% to 57% of the mean size). Their spread doesn't show this error, and how it's shared among the steps is unknown.", "A random 162 steps were searched again on PET-MAD alone, about three times as hard and from another seed. In rev-vdW-DF2 its top was over 0.1 eV lower (about 14% of a typical barrier) in 24, and that much higher in 11. Only 10 of the lower ones were converged saddles that lead to the products, and those were at most 0.5 eV lower.", "As a test of the program alone, VASP made r²SCAN+rVV10 single points on the same structures for 1099 steps of smaller fragments without spin. Its barriers differed from our DFT code's by a mean 0.004 eV (0.6% of their mean size), and by at most 0.03."], "outcome": "The top is a saddle that was converged on DFT's forces, with a negative curvature along its mode. DFT relaxations from its two sides gave the structures before and after it. Those could stop at 0.05 eV/Å, so either may be a shelf and no true minimum.", "top_above_the_reactants_eV": {"rev-vdW-DF2": 0.37, "r²SCAN+rVV10": 0.35, "optB88-vdW": 0.4, "RPBE": 0.44, "range": "0.09 eV, 23% of their mean size (0.05 eV without RPBE)"}, "reaction_energy_eV": {"rev-vdW-DF2": 0.44, "r²SCAN+rVV10": 0.4, "optB88-vdW": 0.5, "RPBE": 0.32, "range": "0.18 eV, 43% of their mean size (0.10 eV without RPBE)", "signs": "agree"}, "rates": {"about": "By transition-state theory, at kT/h over the highest in free energy of the top and the two sides, with no tunnelling, diffusion or count of equivalent paths. Where two fragments meet, a constant is per site, and is to be multiplied by both coverages. The adsorbate's atoms vibrate harmonically on a rigid slab, with imaginary modes and those under 50 cm⁻¹ raised to that, which understates the entropy of what is loosely bound.", "°C": [200, 300, 400], "forward": {"rev-vdW-DF2_zero_point_change_to_the_top_eV": -0.01, "rev-vdW-DF2_prefactor_over_the_top_at_300_°C_per_s": "1.1e+12", "log10_rate_constant_per_s": {"rev-vdW-DF2": [8.2, 8.9, 9.4], "r²SCAN+rVV10": [8.4, 9.1, 9.5], "optB88-vdW": [7.6, 8.6, 9.2], "RPBE": [7.6, 8.4, 8.9], "range": [0.8, 0.7, 0.6], "range_without_RPBE": [0.8, 0.5, 0.3]}}, "backward": {"rev-vdW-DF2_zero_point_change_to_the_top_eV": -0.01, "rev-vdW-DF2_prefactor_over_the_top_at_300_°C_per_s": "1.4e+12", "log10_rate_constant_per_s": {"rev-vdW-DF2": [12.9, 12.8, 12.7], "r²SCAN+rVV10": [12.7, 12.6, 12.6], "optB88-vdW": [13.0, 13.1, 13.0], "RPBE": [11.1, 11.2, 11.4], "range": [1.9, 1.9, 1.6], "range_without_RPBE": [0.3, 0.5, 0.4]}}}, "in_rev-vdW-DF2": {"apart": {"Cu(CH3C(O)CHC(CH2)O)(P(CH3)3)*": "Cu to 3 Cu; C to 1 Cu (×2); O to 1 Cu", "Cu(P(CH3)3)*": "Cu to 3 Cu", "CH3C(O)CHC(CH2)O*": "C to 1 Cu (×3); O to 2 Cu; O to 1 Cu"}, "along_the_path": {"before": {"eV_against_the_top_on_the_structures_mesh": -0.15, "parting_Cu1–O14_Å": 2.08, "bonded": "Cu to 3 Cu; C to 1 Cu (×3); O to 2 Cu"}, "top": {"eV_against_the_top_on_the_structures_mesh": 0.0, "parting_Cu1–O14_Å": 3.11, "bonded": "Cu to 3 Cu; C to 1 Cu (×3); O to 2 Cu; O to 1 Cu"}, "after": {"eV_against_the_top_on_the_structures_mesh": -0.06, "parting_Cu1–O14_Å": 3.86, "bonded": "Cu to 3 Cu; C to 1 Cu (×3); O to 1 Cu (×2)"}}, "at_the_top": {"bonds_to_the_slab_Å": {"Cu1–Cu(s)": [2.37, 2.37, 2.76], "C2–Cu(s)": [2.14], "C5–Cu(s)": [2.21], "O6–Cu(s)": [2.07, 2.19], "C7–Cu(s)": [2.24], "O14–Cu(s)": [2.13]}, "own_bonds_Å": {"C2–C5": 1.42, "C5–O6": 1.33, "C5–C7": 1.47, "C7–C9": 1.42, "C9–C10": 1.51, "C9–O14": 1.28, "Cu1–P19": 2.21, "C15–P19": 1.83, "P19–C20": 1.83, "P19–C24": 1.83}, "bader_charge_e": -0.68, "bader_charges_e": {"Cu1": 0.13, "C2": -0.18, "C5": 0.58, "O6": -1.1, "C7": -0.16, "C9": 0.76, "C10": 0.0, "O14": -1.14, "C15": -0.54, "P19": 1.58, "C20": -0.52, "C24": -0.55}, "work_function_eV": {"clean": 5.04, "with_it": 3.71}, "d_band_centre_of_the_bonded_atoms_when_clean_eV": -2.45, "largest_move_of_a_slab_atom_Å": 0.17, "wavenumbers_cm-1": "28i 20 36 50 69 85 93 106 111 114 144 152 158 174 180 202 206 222 225 231 241 242 262 275 338 374 393 521 539 598 625 647 714 717 739 771 782 821 827 847 874 932 933 936 941 974 985 990 1152 1239 1266 1268 1279 1288 1331 1375 1387 1401 1402 1404 1405 1409 1413 1421 1423 1433 2913 2927 2933 2948 2970 3004 3005 3009 3020 3027 3029 3037 3044 3053 3114", "structure_Å": "Cu1 0.00 0.00 1.87; C2 -1.30 5.90 2.05; H3 -0.53 5.24 2.46; H4 -1.19 6.97 2.24; C5 -2.64 5.43 1.97; O6 -3.62 6.30 1.71; C7 -3.05 4.04 2.19; H8 -4.08 3.96 2.53; C9 -2.17 2.97 2.52; C10 -2.73 1.81 3.31; H11 -3.83 1.74 3.22; H12 -2.27 0.87 2.98; H13 -2.49 1.96 4.38; O14 -0.92 2.95 2.22; C15 2.64 -0.74 3.82; H16 3.26 -0.62 2.92; H17 3.24 -0.50 4.71; H18 2.30 -1.78 3.86; P19 1.20 0.38 3.69; C20 0.40 0.24 5.33; H21 -0.03 -0.77 5.45; H22 1.13 0.42 6.14; H23 -0.41 0.97 5.41; C24 1.93 2.05 3.72; H25 2.57 2.18 4.61; H26 1.13 2.79 3.70; H27 2.54 2.19 2.81; Cu(s) -0.61 -1.21 -0.07; Cu(s) -1.81 0.96 0.02; Cu(s) 0.77 1.04 -0.11; Cu(s) -1.67 5.46 -0.02; Cu(s) -4.50 5.49 0.02; Cu(s) -3.16 7.70 0.09; Cu(s) -3.16 3.23 0.11; Cu(s) -0.49 3.18 0.15"}}, "notes": ["Whatever has over nine atoms other than H is in a wider cell than the rest. Each energy is taken against its own cell's clean slab.", "In rev-vdW-DF2, r²SCAN+rVV10, optB88-vdW the top lies below the reactants or the products, so the barrier is only the rise to the higher of those."], "run_times": ["a search for a fragment's poses with the learned potential PET-MAD (127 atoms): 1,278 s on 16 vCPUs (AMD EPYC).", "a search for a step's saddles with the learned potential PET-MAD (127 atoms): 2,669 s on 16 vCPUs (Intel Xeon).", "rev-vdW-DF2 search for a saddle and its ends in our DFT code, with the learned potential PET-MAD choosing the steps, 2 runs (127 atoms): 1,729 to 7,737 s each on 16 vCPUs (Intel Xeon).", "rev-vdW-DF2 relaxation of a slab in our DFT code (100 atoms): 52 s on 16 vCPUs (AMD EPYC).", "rev-vdW-DF2 single point on a slab in our DFT code, with a search for lower electronic states, 2 runs (100 atoms): 39 to 812 s each on 16 vCPUs (AMD EPYC, Intel Xeon).", "r²SCAN+rVV10 single point on a slab in our DFT code, with a search for lower electronic states, 2 runs (100 to 127 atoms): 264 to 1,434 s each on 16 vCPUs (AMD EPYC, Intel Xeon).", "optB88-vdW single point on a slab in our DFT code, with a search for lower electronic states, 2 runs (100 to 127 atoms): 194 to 312 s each on 16 vCPUs (Intel Xeon).", "RPBE single point on a slab in our DFT code, with a search for lower electronic states, 2 runs (100 to 127 atoms): 118 to 173 s each on 16 vCPUs (Intel Xeon).", "searches for saddles and their ends with a learned potential, and not DFT (127 atoms): 25 s on one shared H100.", "a run of our DFT code that needed more memory (127 atoms): 784 s on 16 vCPUs (Intel Xeon).", "rev-vdW-DF2 single point on a slab in our DFT code, with a search for lower electronic states (127 atoms): 564 s on 32 vCPUs (AMD EPYC).", "rev-vdW-DF2 force constants of an adsorbate by finite differences in our DFT code, 5 runs (127 atoms): 925 to 3,301 s each on 16 vCPUs (AMD EPYC, Intel Xeon)."]}